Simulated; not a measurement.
{"fragment": "CH3N(CH3)CH2C(CH3)O", "formula": "C5H11NO", "face": "Ni(111)", "about": "Part of a network of reactions for the thermal atomic layer deposition of Ni on itself. The slab was cut from the crystal at rev-vdW-DF2's lattice (a = 3.497 Å), and is 6.1 Å thick, with its lowest 50% of atoms held. It's a magnet in rev-vdW-DF2, with up to 0.7 μB on an atom, and the learned potentials that proposed its structures take no spin. In rev-vdW-DF2's tests of this slab with Cl, CO and an adatom, a finer k-mesh than the energies' moved an energy of adsorption by up to 0.01 eV (0.8%), a wider cell (where the site was the same) by 0.007 eV (0.4%), and more held layers by 0.01 eV (0.6%), where the percentages are of those energies' mean size. r²SCAN+rVV10 makes the clean slab a stronger magnet than rev-vdW-DF2 does (0.81 μB an atom against 0.65), and can stand apart on it: counted from CH₄ and H₂, it puts a C atom 0.48 eV higher, against at most 0.13 on the pure metals without spin.", "method": "Plane-wave PAW DFT. rev-vdW-DF2 made the structures and vibrations, from starts that learned potentials proposed, and r²SCAN+rVV10, optB88-vdW and RPBE are single points on those structures. optB88-vdW is close kin to rev-vdW-DF2, so their agreement shows little, and RPBE has no dispersion, so it binds large fragments too weakly. A star marks what is adsorbed. Each fragment is alone in its cell on a clean face, where a film that grows is crowded and rough. Energies are electronic, with no zero-point energy unless they say so. The slab is Ni64, with its lowest 32 atoms held, in a cell of 0.85 nm² by 22.5 Å, with a dipole correction. Its k-mesh is 2×2 shifted for structures and 3×3 shifted for energies, which are extrapolated from a Gaussian smearing of 0.2 eV. Each energy had a search for lower electronic states. rev-vdW-DF2's also tested for a magnet, and the other methods have spin only where it found one. Free molecules and solids were relaxed in rev-vdW-DF2 too, in cells and meshes of their own, and each method has one cutoff for them and the slab. Atoms count as bonded within 1.22 times the sum of their covalent radii plus 0.1 Å, and hollows of different stacking aren't told apart. Wavenumbers are with the slab held still, so by the reduced mass the stretch of a bond to one of its atoms is too low, by up to about half where that atom is much the lighter.", "search": "The learned potential PET-MAD relaxed 112 starts, which were made by docking it at random sites. It then tried 96 changes to the lowest. Another learned potential relaxed 144 more starts. DFT relaxed 4 of the proposed structures.", "known_errors": ["Against 9 binding energies of H, O and small molecules on Ru, Rh and Ir, derived from measurements, the mean absolute error was 0.33 eV (29% of the mean size) in rev-vdW-DF2, 0.49 (43%) in r²SCAN+rVV10, 0.33 (29%) in optB88-vdW and 0.29 (25%) in RPBE. In rev-vdW-DF2, all of them were too strong. RPBE's error is mostly that of NH₃ and two alkanes, which it binds too weakly or not at all. In rev-vdW-DF2, 7 differences between them of over 0.2 eV (0.61 on average) were 25% off, and 100% had the right sign. So rev-vdW-DF2 missed our pass mark (0.2 eV and 25%, with differences under 50% off and 85% right in sign). Trends between faces are barely tested. No measured case had a halogen, a precursor or a large ligand, or was on Mo or a compound.", "A random 75 early fragments were searched again, about three times as hard and from another seed. In rev-vdW-DF2 that found a state over 0.1 eV lower (3% of a mean formation energy) in 6 of them, by at most 0.8 eV. The larger ones among them had had about 50 to 65 starts on PET-MAD, where later ones have 112."], "adsorption_energy_eV": {"reaction": "CH3N(CH3)CH2C(CH3)O(g) → CH3N(CH3)CH2C(CH3)O*", "rev-vdW-DF2": -1.6, "r²SCAN+rVV10": -2.11, "optB88-vdW": -1.68, "RPBE": 0.38, "range": "2.49 eV, 173% of their mean size (0.51 eV without RPBE)", "signs": "differ, but only by RPBE's"}, "formation_energy_eV": {"reaction": "5 CH4(g) + H2O(g) + NH3(g) → CH3N(CH3)CH2C(CH3)O* + 7 H2(g)", "rev-vdW-DF2": 3.82, "r²SCAN+rVV10": 4.0, "optB88-vdW": 3.66, "RPBE": 6.75, "range": "3.09 eV, 68% of their mean size (0.34 eV without RPBE)", "signs": "agree"}, "desorption": {"about": "Whole, by detailed balance with an ideal gas, assuming that every collision sticks with no barrier, on 15 sites a nm². It may react sooner. The adsorbate's atoms vibrate harmonically on a rigid slab, with imaginary modes and those under 50 cm⁻¹ raised to that, which understates the entropy of what is loosely bound.", "°C": [200, 300, 400], "rev-vdW-DF2_zero_point_change_on_adsorbing_eV": 0.04, "free_energy_of_adsorption_at_10_Pa_eV": {"rev-vdW-DF2": [-0.02, 0.3, 0.62], "r²SCAN+rVV10": [-0.52, -0.2, 0.12], "optB88-vdW": [-0.1, 0.23, 0.55]}, "log10_rate_constant_per_s": {"rev-vdW-DF2": [3.7, 6.5, 8.5], "r²SCAN+rVV10": [-1.7, 2.1, 4.8], "optB88-vdW": [2.9, 5.9, 7.9], "range": [5.4, 4.4, 3.7]}, "unbound_at_this_structure_or_too_weakly_bound_for_a_rate_in": ["RPBE"]}, "in_rev-vdW-DF2": {"bonded": "C to 1 Ni; O to 2 Ni; N to 1 Ni", "bonds_to_the_slab_Å": {"C5–Ni(s)": [1.96], "O6–Ni(s)": [2.0, 2.03], "N10–Ni(s)": [2.09]}, "own_bonds_Å": {"C1–C5": 1.52, "C5–O6": 1.39, "C5–C7": 1.53, "C7–N10": 1.48, "N10–C11": 1.49, "N10–C15": 1.49}, "bader_charge_e": -0.48, "bader_charges_e": {"C1": 0.0, "C5": 0.43, "O6": -1.01, "C7": 0.3, "N10": -0.92, "C11": 0.28, "C15": 0.27}, "work_function_eV": {"clean": 5.33, "with_it": 3.9}, "d_band_centre_of_the_bonded_atoms_when_clean_eV": -1.46, "moment_of_the_cell_μB": {"clean": 41.45, "with_it": 40.83}, "largest_move_of_a_slab_atom_Å": 0.2, "wavenumbers_cm-1": "81 99 106 157 184 208 221 239 254 283 302 337 349 384 459 485 521 559 780 835 899 916 981 989 1015 1068 1075 1127 1143 1170 1214 1269 1332 1345 1375 1388 1395 1412 1414 1418 1425 1434 1442 2813 2856 2878 2884 2906 2964 2970 2977 3006 3007 3043", "poses_and_their_eV_above_it_on_the_structures_mesh": [["C to 1 Ni; O to 2 Ni; N to 1 Ni", 0.0], ["C to 1 Ni; O to 2 Ni; N to 1 Ni", 0.15]], "structure_Å": "C1 0.00 0.00 2.70; H2 0.87 0.65 2.86; H3 -0.43 -0.27 3.69; H4 -0.77 0.57 2.16; C5 0.38 -1.27 1.96; O6 -0.72 -2.04 1.62; C7 1.49 -1.97 2.75; H8 1.16 -2.07 3.81; H9 2.35 -1.28 2.74; N10 1.95 -3.30 2.28; C11 3.30 -3.54 2.87; H12 4.01 -2.80 2.48; H13 3.24 -3.46 3.98; H14 3.64 -4.55 2.59; C15 1.05 -4.35 2.82; H16 1.37 -5.33 2.45; H17 1.10 -4.34 3.93; H18 0.02 -4.16 2.51; Ni(s) 0.88 -1.05 0.08; Ni(s) -0.44 -3.26 0.07; Ni(s) -1.68 -1.13 0.08; Ni(s) 2.07 -3.28 0.19"}, "run_times": ["a search for a fragment's poses with the learned potential PET-MAD (82 atoms): 534 s on 16 vCPUs (Intel Xeon).", "relaxations with a learned potential, and not DFT (82 atoms): 26 s on one shared H100.", "rev-vdW-DF2 relaxation of a slab, 5 runs (64 to 82 atoms): 78 to 471 s each on 16 vCPUs (AMD EPYC, Intel Xeon).", "rev-vdW-DF2 single point on a slab, with a search for lower electronic states, 3 runs (64 to 82 atoms): 145 to 592 s each on 16 vCPUs (AMD EPYC, Intel Xeon).", "r²SCAN+rVV10 single point on a slab, with a search for lower electronic states, 2 runs (64 to 82 atoms): 550 to 1,274 s each on 16 vCPUs (Intel Xeon).", "optB88-vdW single point on a slab, with a search for lower electronic states, 2 runs (64 to 82 atoms): 158 to 234 s each on 16 vCPUs (AMD EPYC, Intel Xeon).", "RPBE single point on a slab, with a search for lower electronic states, 2 runs (64 to 82 atoms): 134 to 316 s each on 16 vCPUs (AMD EPYC, Intel Xeon).", "rev-vdW-DF2 force constants of an adsorbate by finite differences in the DFT code, 3 runs (82 atoms): 666 to 2,003 s each on 16 vCPUs (AMD EPYC, Intel Xeon)."]}